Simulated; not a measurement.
{"molecule": "SnCl4(NHMe2)", "what": "The cross section and rate for the ionisation of tetrachloro(dimethylamine)tin by electrons, with its polarisability, in the gas", "formula": "C2H7Cl4NSn", "ligands": {"NHMe2": "dimethylamine"}, "about": "Each species is calculated as one molecule in vacuum, in its lowest form found. Molecules are chosen to fill series, and some have never been made.", "series": ["The ions of MCl4(NHMe2), in the gas", "The ions of SnCl4L (L neutral), in the gas"], "method": {"structure": "The lowest form found of the neutral, a singlet, from starts that the learned potential OrbMol-v2 proposed. It was relaxed in ωB97X-D3(BJ), in PySCF.", "cross_section": "The binary-encounter-Bethe (BEB) model of Kim and Rudd (Phys. Rev. A 50, 3954), a formula with no fitted constant, on the binding and kinetic energies of Hartree–Fock orbitals from PySCF 2.15.1. Those are in def2-TZVP. The level with the largest share (94%) of the orbital that ωB97X-D3(BJ)'s ion lacks is moved to ωB97M-V's vertical ionisation energy, as is any that lies above that, and the others keep Hartree–Fock's energies, which are often too deep. The rates depend strongly on those levels, so they're rougher than the peak. It's the total over all the ions that a collision gives, but leaves out excitation followed by autoionisation. Orbitals of like energies are listed together. Atoms beyond Ne have that basis uncontracted, and SBKJC core potentials, after Huo and Kim (Chem. Phys. Lett. 319, 576). Ionisation from those cores is left out.", "on_G₀W₀'s_levels": "The same sum, on ωB97X-D3(BJ)'s orbitals in that basis, with their binding energies from PySCF's G₀W₀ (density-fitted, by analytic continuation), and with no level moved. Each estimates a band of the photoelectron spectrum, without spin–orbit coupling, though beyond about 20 eV a real band often breaks up into satellites. Levels that DFT puts deeper than 40 eV only keep DFT's energies, and are marked so. A level's make-up is Löwdin's, in the free atoms' orbitals.", "dipole_and_polarisability": "ωB97M-V without its VV10 term, in PySCF, with all electrons in x2c-TZVPPall and diffuse functions. The polarisability is the electronic part alone, from the dipole in small static fields."}, "checks_against_measurements": ["On 13 measured peak cross sections of main-group molecules (etchants, CO2 and halides of Si, Ga, Ge and Sn), BEB on Hartree–Fock's levels is off by a mean of 1.54 Å² (20.6%), and it misses the limits that were set beforehand (20% in values, 50% in their differences, and 85% of those with the right sign). Its mean signed error is -9.8%, and its largest is 3.71 Å². Its differences between related molecules are 38% off, and 10 of the 11 that are clearly not zero have the right sign. On those 13, BEB on G₀W₀'s levels is off by 22.7%, and misses the limits too. On 7 more (alcohols, oxides of nitrogen and C2H2), which are too few to judge, the two are off by 12.5% and 20.6%, or 16.1% and 19.5% with a rough value for SiMe4.", "The rates, and the cross sections away from the peak, aren't checked.", "On 240 measured photoelectron bands up to 20 eV, of 50 small closed-shell molecules with no metal (matched in order), G₀W₀ is off by a mean of 0.24 eV (1.6%) and at most 1.0 eV, which passes the limit of 3% that was set beforehand. On 58 measured first bands of closed shells, many with heavy atoms, G₀W₀ is off by a mean of 0.15 eV (1.3%) and at most 0.5 eV, which passes the limit of 3% that was set beforehand. Radicals' aren't checked.", "On 16 measured polarisabilities (of hydrides, halides, three metallocenes and OsO4), ωB97M-V is off by a mean of 0.31 Å³ (3.6%), which passes the limit of 6% that was set beforehand, as do its trends. It had no case like this one, so this counts as unchecked."], "vertical_ionisation_energy_eV": {"ωB97M-V": 10.75, "PBE0-D3(BJ)": 10.34, "r²SCAN-D4": 9.99, "B2GP-PLYP-D3(BJ)": 10.71}, "Hartree–Fock_orbitals_[binding_eV,kinetic_eV,electrons]": [[11.8, 24.2, 4, "moved to the ionisation energy"], [12.1, 29.3, 2], [12.5, 30.6, 2], [12.7, 23.5, 4], [13.0, 22.8, 6], [14.3, 25.7, 2], [14.6, 21.1, 4], [15.4, 32.9, 2], [15.8, 30.3, 2], [16.2, 27.4, 2], [17.5, 19.6, 2], [17.8, 34.9, 2], [19.2, 26.4, 2], [20.1, 30.4, 2], [25.1, 37.4, 2], [27.2, 37.2, 2], [28.5, 14.7, 2], [29.4, 14.4, 4], [30.0, 13.1, 2], [35.0, 46.7, 2], [307.3, 435.9, 4], [425.9, 601.9, 2]], "BEB_cross_section_Å²": {"12 eV": 0.325, "15 eV": 2.56, "20 eV": 7.87, "30 eV": 15.4, "50 eV": 21.7, "70 eV": 22.9, "100 eV": 22.1, "200 eV": 17.2, "500 eV": 9.94, "1000 eV": 5.98}, "its_peak": {"eV": 72, "Å²": 22.9}, "BEB_rate_coefficient_for_Maxwellian_electrons_m³_per_s": {"kT = 2 eV": {"value": 3.6e-16, "with_the_methods'_highest_and_lowest_ionisation_energies": [3.6e-16, 4.6e-16]}, "kT = 3 eV": {"value": 3.6e-15, "with_the_methods'_highest_and_lowest_ionisation_energies": [3.6e-15, 4.2e-15]}, "kT = 5 eV": {"value": 2.7e-14, "with_the_methods'_highest_and_lowest_ionisation_energies": [2.7e-14, 2.9e-14]}, "kT = 10 eV": {"value": 1.5e-13, "with_the_methods'_highest_and_lowest_ionisation_energies": [1.5e-13, 1.6e-13]}}, "on_G₀W₀'s_levels": {"G₀W₀_levels_[binding_eV,kinetic_eV,electrons,make-up]": [[11.0, 24.5, 4, "99% Cl 3p"], [11.3, 31.5, 2, "69% Cl 3p"], [11.6, 30.5, 2, "73% Cl 3p"], [11.9, 23.7, 4, "98% Cl 3p"], [12.1, 22.9, 6, "97% Cl 3p"], [13.4, 25.4, 2, "48% Cl 3p"], [13.6, 21.5, 4, "77% Cl 3p"], [14.5, 32.9, 2, "52% C 2p, 32% H 1s"], [14.9, 30.1, 2, "39% C 2p, 33% H 1s"], [15.3, 27.7, 2, "59% C 2p, 35% H 1s"], [16.4, 21.1, 2, "33% Cl 3p, 25% C 2p"], [16.6, 36.1, 2, "45% C 2p, 31% N 2p"], [17.7, 26.1, 2, "25% C 2p, 23% N 2p"], [18.4, 29.9, 2, "37% N 2p, 28% C 2p"], [22.6, 38.2, 2, "35% H 1s, 28% C 2s"], [24.1, 14.9, 2, "90% Cl 3s"], [24.2, 38.3, 2, "47% C 2s, 30% H 1s"], [24.8, 14.6, 4, "86% Cl 3s"], [25.4, 13.0, 2, "80% Cl 3s"], [30.1, 47.4, 2, "48% N 2s"], [281.3, 435.5, 4, "99% C 1s", "DFT's"], [394.6, 601.4, 2, "100% N 1s", "DFT's"]], "BEB_cross_section_Å²": {"12 eV": 0.367, "15 eV": 3.54, "20 eV": 9.65, "30 eV": 18.1, "50 eV": 24.6, "70 eV": 25.7, "100 eV": 24.6, "200 eV": 18.9, "500 eV": 10.8, "1000 eV": 6.5}, "its_peak": {"eV": 69, "Å²": 25.7}, "BEB_rate_coefficient_for_Maxwellian_electrons_m³_per_s": {"kT = 2 eV": 4.7e-16, "kT = 3 eV": 4.6e-15, "kT = 5 eV": 3.3e-14, "kT = 10 eV": 1.8e-13}, "agreement": "Its first level, at 10.99 eV, is 2% above ωB97M-V's vertical ionisation energy without its spin–orbit shift. Its peak is 12% above that on Hartree–Fock's levels, and its rate at kT = 3 eV is 28% above theirs."}, "in_ωB97M-V": {"dipole_moment_D": 6.65, "mean_polarisability_Å³": 19.1}, "atoms_in_ωB97X-D3(BJ)_Å": "Sn 0.000 0.000 0.000; Cl -0.242 1.654 1.612; Cl -0.165 0.827 -2.163; Cl 2.321 -0.101 0.066; Cl -0.310 -2.252 0.480; C -2.964 -0.241 1.240; N -2.326 0.058 -0.059; C -2.916 -0.763 -1.137; H -2.752 -1.285 1.501; H -2.552 0.416 2.014; H -4.054 -0.097 1.175; H -2.480 1.041 -0.278; H -4.008 -0.617 -1.178; H -2.471 -0.486 -2.099; H -2.701 -1.819 -0.929", "run_times": ["ωB97X-D3(BJ) relaxations of a neutral species, with its vibrations, and its single points in four functionals and with spin–orbit coupling, and its ions at that structure, its Hartree–Fock orbitals and its dipole in small fields, in PySCF (15 atoms): 1,231 s on 8 vCPUs (Intel Xeon).", "ωB97X-D3(BJ) single points of a neutral and its cation, with the neutral's Hartree–Fock orbitals and G0W0 levels, in PySCF (15 atoms): 289 s on 8 vCPUs (AMD EPYC)."]}